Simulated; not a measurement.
{"formula": "V5Ga5Al2", "space_group": "C2/m", "property": "relaxed structure and formation energy", "method": {"name": "r²SCAN", "program": "dft", "known_error": "On magnetic metals in our tests, it missed measured formation enthalpies by 0.08 eV per atom and volumes by 2% on average. Its competing phases and elements may have used any of our builds. Put on one zero, their energies agreed within 0.13 meV per atom in nine of ten, but about one magnetic run in fifty ended in another state."}, "notes": ["A learned potential took the relaxation's first steps, and DFT finished it. No distortion of lower symmetry was looked for, except any that an order of spins or orbitals brings, so the crystal may be unstable against one.", "The hull is built from a list of measured and predicted phases of these elements, in the same method. Most of those were relaxed by a learned potential and then loosely by DFT, which in a few left the potential's cell as it was.", "In our tests the cohesive energies of 22 transition metals missed by 0.4 eV per atom on average, and a compound carries its elements' errors in proportion.", "The states at the Fermi level are averaged over about 0.1 eV.", "A label such as V1 counts that element's sites, in the structure's order.", "The formation energy is relative to bcc V, α-Ga and fcc Al.", "Our list of phases has no other structure of this formula, so none was compared.", "r²SCAN can give a metal moments that are too large, or that the real one lacks, and can choose the wrong order.", "r²SCAN's large moments on V made several metals' volumes over 5% too large in our tests."], "structure": {"cell": {"a": 9.508, "b": 4.505, "c": 8.614, "beta": 108.08}, "sites": [["V", "2a", 0, 0, 0], ["V", "4i", 0.2366, 0, 0.9124], ["V", "4i", 0.2608, 0, 0.5866], ["Ga", "2d", 0, 0.5, 0.5], ["Ga", "4i", 0.2472, 0, 0.248], ["Ga", "4i", 0.4875, 0, 0.1519], ["Al", "4i", 0.0063, 0, 0.337]], "relaxed_in": "r²SCAN", "before_relaxation": {"source": "a calculated one from the Alexandria database", "space_group": "C2/m", "cell": {"a": 9.453, "b": 4.504, "c": 8.592, "beta": 107.88}, "sites": [["V", "2a", 0, 0, 0], ["V", "4i", 0.2356, 0, 0.9153], ["V", "4i", 0.2597, 0, 0.5841], ["Ga", "2d", 0, 0.5, 0.5], ["Ga", "4i", 0.2474, 0, 0.2478], ["Ga", "4i", 0.4914, 0, 0.1513], ["Al", "4i", 0.0049, 0, 0.3352]]}}, "values": {"formation_energy_eV_per_atom": -0.206, "energy_above_hull_meV_per_atom": 103, "cohesive_energy_eV_per_atom": 3.93, "band_gap_eV": 0.0, "states_at_fermi_level_per_eV_per_atom": 0.38, "unenhanced_sommerfeld_coefficient_mJ_per_K2_per_mol_of_atoms": 0.9, "density_g_per_cm3": 6.22, "volume_Å3_per_atom": 14.61, "magnetic_order": "antiferromagnetic", "kind_of_order_is_decided_in_this_method": true, "net_moment_μB_per_formula_unit": 0.0, "dimensions_of_bonding": 3, "is_polar": false, "nearest_neighbours_Å": {"V–V": 2.59, "V–Ga": 2.6, "V–Al": 2.62, "Ga–Al": 2.63}, "neighbours": {"V1": "6 V (2 at 2.59 and 4 at 3.28 Å), 6 Ga (4 at 2.63 and 2 at 2.64 Å) and 2 Al at 2.88 Å", "V2": "6 V (4 at 2.59 to 2.89 and 2 at 3.28 Å), 1 Al at 2.62 Å and 7 Ga at 2.62 to 3.03 Å", "V3": "5 Ga at 2.60 to 2.88 Å, 3 V (2 at 2.67 and 1 at 2.89 Å) and 4 Al (1 at 2.69, 1 at 2.81 and 2 at 3.08 Å)", "Ga1": "2 V at 2.60 Å, 4 Al at 2.66 Å and 4 Ga (2 at 2.69 and 2 at 2.96 Å)", "Ga2": "1 Al at 2.63 Å, 7 V at 2.64 to 2.88 Å and 2 Ga at 2.66 and 2.69 Å", "Ga3": "7 V at 2.62 to 3.03 Å, 3 Ga (1 at 2.66, 1 at 2.70 and 1 at 2.96 Å) and 2 Al at 2.73 Å", "Al": "6 V at 2.62 to 3.08 Å, 5 Ga (1 at 2.63, 2 at 2.66 and 2 at 2.73 Å) and 1 Al at 2.85 Å"}, "lowest_mixture_of_other_formulas": [{"formula": "VGa", "space_group": "P4/mmm", "share_of_atoms": 0.648, "formation_energy_eV_per_atom": -0.301, "structure_is_by_analogy": true}, {"formula": "VAl3", "space_group": "I4/mmm", "share_of_atoms": 0.222, "formation_energy_eV_per_atom": -0.336, "structure_is_from": "the Materials Project"}, {"formula": "V2Ga5", "space_group": "P4/mbm", "share_of_atoms": 0.13, "formation_energy_eV_per_atom": -0.305, "structure_is_from": "the Materials Project"}], "energy_above_that_mixture_meV_per_atom": 103}, "run_times": {"relaxation_and_ground_state": ["The learned potential PET-OMat, first guess at the structure, which DFT may not use (12 atoms): 12 s on 4 vCPUs (AMD EPYC).", "r²SCAN single point, 2 runs (12 atoms): 14 s (192 k-points, light settings) and 22 s (64 k-points, spin-polarised) on 4 vCPUs (Intel Xeon).", "r²SCAN single point, 19 runs (spin-polarised): from 5 s (12 atoms, 192 k-points, light settings) to 52 s (24 atoms, 270 k-points) on 16 vCPUs, summing to 6.0 min.", "r²SCAN relaxation, 3 runs (spin-polarised): from 32 s (12 atoms, 240 k-points, 6 steps) to 47 s (24 atoms, 120 k-points, 7 steps) on 16 vCPUs (Intel Xeon), summing to 2.0 min.", "r²SCAN single point (12 atoms, 64 k-points, spin-polarised): 60 s on 4 vCPUs (Intel Xeon).", "r²SCAN single point with band energies (24 atoms, 270 k-points, bands at 195 k-points, spin-polarised): 2.5 min on 16 vCPUs (Intel Xeon).", "Together these used 2.9 vCPU-hours."]}}